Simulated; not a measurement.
{"formula": "KAgCeF6", "space_group": "P-3", "property": "refractive index and optical absorption", "method": {"name": "r²SCAN by independent particles, moved to HSE06's gap, without excitons, local fields, phonons or spin–orbit coupling", "program": "dft", "known_error": "In our tests on 54 crystals with direct gaps over 1.2 eV, it missed the refractive index measured below the gap by 3% on average, while Abbe numbers were about a quarter too high, and absorption near the edge was often only half the measured."}, "notes": ["The onsets share the error of HSE06's gap. In our three tests on gaps that end in an empty f level, HSE06 without spin–orbit coupling lay 0 to 1.1 eV above the measured optical gap.", "The remaining notes are on the crystal's structure and ground state.", "r²SCAN puts Cu's and Ag's filled d levels too high, so such a compound's gap is typically 1 to 2 eV too narrow, and can close."], "caution": "Some of these results are doubtful; see the notes after them.", "values": {"refractive_index_at_long_wavelengths": 1.8, "electronic_permittivity": 3.23, "refractive_index_at_589_nm": 2.08, "refractive_index_at_589_nm_by_polarisation": {"across c": 2.14, "along c": 1.95}, "birefringence_at_long_wavelengths": 0.05, "birefringence_at_589_nm": 0.193, "abbe_number": null, "onset_of_direct_absorption_at_1_per_μm_eV": 2.33, "onset_above_band_gap_eV": 0.01, "onset_of_direct_absorption_at_10_per_μm_eV": 2.54, "direct_absorption_at_589_nm_per_μm": 0, "efficiency_of_an_ideal_solar_cell_0.5_μm_thick_by_direct_absorption_percent": 14.9}, "structure": {"cell": {"a": 6.379, "c": 7.599}, "sites": [["K", "2d", "1/3", "2/3", 0.112], ["Ag", "2c", 0, 0, 0.3011], ["Ce", "2d", "1/3", "2/3", 0.6172], ["F", "6g", 0.0835, 0.3982, 0.4038], ["F", "6g", 0.1121, 0.3922, 0.8168]], "relaxed_in": "r²SCAN", "starting_structure": "a guess, made by putting other elements into another crystal's structure, and relaxing or resizing it with learned potentials"}, "ground_state": {"method": "r²SCAN", "program": "dft", "energy_above_hull_meV_per_atom": 0, "magnetic_order": "none"}, "notes_on_the_results": {"notes": ["Every transition is moved up by 1.41 eV, which makes the least direct gap 2.32 eV, as in HSE06. That is also its band gap.", "The transition across r²SCAN's least direct gap, at Γ, is forbidden or nearly so: its Kane energy 2|p|²/m is under 0.01 eV. No transition at that point up to 3.0 eV higher has a mean Kane energy of 1 eV.", "The polarisations' onsets lie close together: their spread, from where one reaches 1 per μm to where all do, is 0.01 eV.", "Up to 9 eV, the mean ε₂, smoothed by 0.1 eV, has 5 peaks, of which the lowest in energy and the most prominent are 6.4 at 2.6 eV, 0.78 at 3.4 eV, 2.6 at 5.0 eV and 0.99 at 8.7 eV.", "The mean index rises by 0.9750 from 656 to 486 nm, for an Abbe number of 1.1, which doesn't count, since the crystal absorbs at or near those wavelengths.", "Sunlight (AM1.5G) offers 8.7 mA/cm² above the band gap of 2.32 eV, of which a film 500 nm thick on a mirror, with no reflection at its front, absorbs 8.0. With only the radiative loss of a perfect absorber with that gap, a film's efficiency would be 14.9%. That is as uncertain as the absorption near the edge.", "The shift exceeds the gap that it corrects, so the strength of the absorption near the edge is uncertain. r²SCAN misplaces the f levels of Ce, so the transitions from or to them are unreliable.", "Spin–orbit coupling, which is left out, narrows the least direct gap by 0.26 eV, and may move the onsets by as much. The absorption at 589 nm could then be much stronger."]}, "run_times": {"this_property": ["HSE06 single point with band energies (18 atoms, 72 k-points, bands at 1 k-point): 62 s on 16 vCPUs (AMD EPYC).", "r²SCAN single point with independent-particle optics (18 atoms, 150 k-points, 75-point k-mesh for the optics, 163 bands, k·p interpolation between the k-points): 69 s on 4 vCPUs (Intel Xeon).", "r²SCAN single point with independent-particle optics (18 atoms, 150 k-points, 1 k-point for the optics, 48 empty bands): 60 s on 4 vCPUs (Intel Xeon).", "Together these used 25 vCPU-minutes."]}}